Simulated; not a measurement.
{"formula": "Tl2HgSiF6", "space_group": "C2/m", "property": "band gap", "method": {"name": "HSE06, without phonons or spin–orbit coupling, but for the values that name the coupling", "program": "dft", "known_error": "In our tests on ten halides of Tl or Pb, HSE06 without spin–orbit coupling missed the measured gap by 0.3 eV on average, either way."}, "notes": ["HSE06's band edges were sought on its k-mesh, at points where the ground state's bands lie at or near their edges, and where its own levels pointed to a narrower gap. So a place that symmetry doesn't fix is usually taken from those bands, and is only rough.", "The change that spin–orbit coupling makes to the gap is from HSE06 made self-consistent with it.", "In our tests on five halides of Tl or Pb, HSE06's gap with the coupling was 0.4 to 1.0 eV narrower than the measured one.", "Coordinates of k are in the reciprocal axes of the conventional cell."], "values": {"band_gap_eV": 3.33, "gap_type": "indirect", "valence_top_at": "Γ", "conduction_bottom_at": "near k = (0.67, 0.29, 0.26)", "least_direct_gap_eV": 4.3, "least_direct_gap_at": "Γ", "band_gap_with_spin_orbit_eV": 3.16, "least_direct_gap_with_spin_orbit_eV": 3.91}, "structure": {"cell": {"a": 10.162, "b": 5.511, "c": 7.12, "beta": 114.86}, "sites": [["Tl", "4i", 0.2499, 0, 0.7626], ["Hg", "2a", 0, 0, 0], ["Si", "2d", 0, 0.5, 0.5], ["F", "4i", 0.3697, 0, 0.2539], ["F", "8j", 0.0917, 0.2818, 0.4352]], "relaxed_in": "r²SCAN", "starting_structure": "a calculated one from the Alexandria database"}, "ground_state": {"method": "r²SCAN", "program": "dft", "energy_above_hull_meV_per_atom": 35, "band_gap_eV": 3.08, "band_gap_with_spin_orbit_eV": 2.89, "magnetic_order": "none"}, "notes_on_the_results": {"notes": ["The remaining notes are on the crystal's structure and ground state.", "The crystal's relaxation began in space group P-1 with 10 atoms in the primitive cell, and ended within 0.03 Å of the higher symmetry of space group C2/m."]}, "run_times": {"this_property": ["HSE06 single point with band energies, 2 runs (10 atoms): 11 s (32 k-points, bands at 5 k-points) and 11 s (3×3×3 k-mesh, bands at 1 k-point) on 16 vCPUs (Intel Xeon).", "HSE06+SOC single point with band energies (10 atoms, 3×3×3 k-mesh, bands at 1 k-point): 57 s on 16 vCPUs (Intel Xeon).", "Together these used 21 vCPU-minutes."]}}